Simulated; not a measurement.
{"formula": "NaVO2(IO3)2·H2O", "space_group": "P2_1", "property": "refractive index and optical absorption", "method": {"name": "r²SCAN+rVV10 by independent particles, moved to HSE06's gap, without excitons, local fields, phonons or spin–orbit coupling", "program": "dft", "known_error": "In our tests on 54 crystals with direct gaps over 1.2 eV, it missed the refractive index measured below the gap by 3% on average, while Abbe numbers were about a quarter too high, and absorption near the edge was often only half the measured."}, "notes": ["Local fields would lower the index and the absorption most for light polarised perpendicular to its layers. In our tests on four layered semiconductors, that index less the one within the layers was 0.2 to 0.6 too high, so a large birefringence may be half the real one, and a small one many times too small or of the wrong sign. If p, d or f levels of I form a band edge, spin–orbit coupling mixes them, which can brighten a weak or forbidden transition, though not one that parity forbids.", "The onsets share the error of HSE06's gap. In our tests on 35 oxides of early transition metals to which it gave over 4 eV, HSE06's gap was always wider than the measured one, mostly an edge of absorption, by 1.0 eV on average.", "Coordinates of k are in the reciprocal axes of the conventional cell.", "The remaining notes are on the crystal's structure and ground state.", "In a chromate or an alkali metal's vanadate, the gap in r²SCAN+rVV10 can be too wide, as four were by 15 to 23% in our tests."], "values": {"refractive_index_at_long_wavelengths": 1.98, "electronic_permittivity": 3.93, "refractive_index_at_589_nm": 2.04, "refractive_index_at_589_nm_by_polarisation": {"along b": 1.96, "nearly perpendicular to the bc plane": 2.04, "at 5° from c": 2.11}, "birefringence_at_long_wavelengths": 0.126, "birefringence_at_589_nm": 0.142, "abbe_number": 24, "onset_of_direct_absorption_at_1_per_μm_eV": 4.51, "onset_above_band_gap_eV": 0.09, "onset_of_direct_absorption_at_10_per_μm_eV": 4.57, "direct_absorption_at_589_nm_per_μm": 0, "efficiency_of_an_ideal_solar_cell_0.5_μm_thick_by_direct_absorption_percent": 0.0}, "structure": {"cell": {"a": 8.95, "b": 5.051, "c": 9.108, "beta": 111.42}, "sites": [["Na", "2a", 0.0377, 0, 0.3204], ["V", "2a", 0.2731, 0.4774, 0.618], ["H", "2a", 0.0308, 0.4776, 0.1634], ["H", "2a", 0.1178, 0.2922, 0.0835], ["I", "2a", 0.324, 0.0665, 0.9385], ["I", "2a", 0.3729, 0.6463, 0.3114], ["O", "2a", 0.1176, 0.3446, 0.1868], ["O", "2a", 0.1187, 0.2928, 0.5336], ["O", "2a", 0.1227, 0.2002, 0.8806], ["O", "2a", 0.2174, 0.7008, 0.7181], ["O", "2a", 0.2487, 0.8493, 0.1523], ["O", "2a", 0.2558, 0.713, 0.4388], ["O", "2a", 0.3909, 0.2371, 0.7877], ["O", "2a", 0.4242, 0.3062, 0.0888], ["O", "2a", 0.479, 0.4078, 0.5813]], "relaxed_in": "r²SCAN+rVV10", "starting_structure": "a calculated one from the Materials Project"}, "ground_state": {"method": "r²SCAN+rVV10", "program": "dft", "energy_above_hull_meV_per_atom": 0, "magnetic_order": "none"}, "notes_on_the_results": {"notes": ["Every transition is moved up by 1.12 eV, which makes the least direct gap 4.50 eV, as in HSE06. The band gap in HSE06 is 4.42 eV, and without phonons nothing is absorbed between the two.", "The transition across r²SCAN+rVV10's least direct gap, at the zone-boundary point k = (0.5, 0, 0), is weak: its Kane energy 2|p|²/m is 0.02 eV, as a mean over polarisations. The first transition at that point whose mean Kane energy is 1 eV or more lies 1.21 eV higher. But absorption is strong just above that gap, so the transition across the least direct gap doesn't describe the edge.", "The polarisations' onsets lie close together: their spread, from where one reaches 1 per μm to where all do, is 0.04 eV.", "Up to 12 eV, the mean ε₂, smoothed, has peaks of 1.4 at 4.6 eV and 5.9 at 6.5 eV."]}, "run_times": {"this_property": ["HSE06 single point with band energies (30 atoms, 18 k-points, bands at 6 k-points): 56 s on 16 vCPUs (AMD EPYC).", "r²SCAN+rVV10 single point with independent-particle optics, 2 runs (30 atoms, 48 k-points): 58 s (1 k-point for the optics, 56 empty bands) and 6.0 min (95 empty bands) on 16 vCPUs (AMD EPYC).", "Together these used 2.1 vCPU-hours."]}}